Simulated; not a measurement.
{"formula": "C4H4Li2O6", "space_group": "Cc", "property": "piezoelectric response", "method": {"name": "r²SCAN+rVV10, from the Berry phases and stresses of strained cells, the Born charges and the vibrations at Γ, at 0 K, with the response to a field in r²SCAN", "program": "dft", "known_error": "In our tests of r²SCAN on three crystals like wurtzite, d₃₃ was 2 to 20% from the measured one, and a soft crystal's coefficients, or those whose electrons' and atoms' parts largely cancel, can be much further off."}, "notes": ["The H nuclei's zero-point motion is left out, and can change the response greatly where a hydrogen bond is short or a group of atoms turns easily.", "The coefficients are the independent ones of one domain, in Voigt's notation, with x along a and y in the plane of a and b. e is for a held strain, and d for a free crystal. Both change sign in the inverted crystal.", "The remaining notes are on the crystal's structure and ground state.", "The gap in r²SCAN+rVV10 is typically 20 to 30% too narrow, by our tests."], "values": {"largest_longitudinal_e_C_per_m2": 0.46, "largest_longitudinal_d_pC_per_N": 4.7, "largest_shear_d_pC_per_N": 9.7, "size_of_hydrostatic_d_pC_per_N": 4.4, "largest_longitudinal_g_mV_m_per_N": 126, "largest_thickness_coupling_k2_percent": 5.3, "largest_shear_thickness_coupling_k2_percent": 3.5, "largest_clamped_film_e31f_C_per_m2": 0.3, "largest_harvesting_figure_GPa": 2.4, "e_C_per_m2": {"e11": 0.46, "e12": 0.23, "e13": 0.05, "e15": -0.03, "e24": -0.03, "e26": 0.11, "e31": -0.02, "e32": 0.03, "e33": 0.02, "e35": -0.14}, "d_pC_per_N": {"d11": 4.7, "d12": 1.0, "d13": -1.5, "d15": -2.3, "d24": -4.0, "d26": 5.2, "d31": 0.0, "d32": -0.8, "d33": 2.0, "d35": -9.4}, "elastic_constants_GPa": {"C11": 97.9, "C12": 38.4, "C13": 19.5, "C22": 64.5, "C23": 15.9, "C33": 34.7, "C44": 9.8, "C55": 15.7, "C66": 23.3, "C15": 3.1, "C25": -5.3, "C35": 3.8, "C46": 2.2}}, "structure": {"cell": {"a": 9.644, "b": 5.346, "c": 11.136, "beta": 93.75}, "sites": [["Li", "4a", 0, 0.0352, 0], ["Li", "4a", 0.2178, 0.4008, 0.1416], ["H", "4a", 0.1855, 0.084, 0.7068], ["H", "4a", 0.2454, 0.278, 0.4254], ["H", "4a", 0.3162, 0.1074, 0.9201], ["H", "4a", 0.4119, 0.1742, 0.724], ["C", "4a", 0.0331, 0.4762, 0.4408], ["C", "4a", 0.379, 0.0145, 0.2484], ["C", "4a", 0.3874, 0.0341, 0.3875], ["C", "4a", 0.4773, 0.2034, 0.1978], ["O", "4a", 0.0771, 0.2564, 0.4284], ["O", "4a", 0.1003, 0.3506, 0.9946], ["O", "4a", 0.1056, 0.341, 0.7152], ["O", "4a", 0.2436, 0.0694, 0.2016], ["O", "4a", 0.3484, 0.2757, 0.4234], ["O", "4a", 0.4257, 0.392, 0.1439]], "relaxed_in": "r²SCAN+rVV10", "starting_structure": "a measured one from the Crystallography Open Database"}, "ground_state": {"method": "r²SCAN+rVV10", "program": "dft", "energy_above_hull_meV_per_atom": 128, "magnetic_order": "none"}, "notes_on_the_results": {"notes": ["The longitudinal e is largest in size along (x, y, z) = (−1.00, 0.00, 0.04), at −0.46 C/m². Of that, −0.02 comes from the electrons with the atoms held, and −0.44 from the atoms' shifts, to which the vibration at 575 cm⁻¹ (70% O, 14% Li and 12% C, by kinetic energy) gives −0.27.", "A plate's most nearly longitudinal thickness vibration has a coupling k² of up to 5.3%, with the plate's normal along (x, y, z) = (−0.99, 0.00, 0.10). Along it, the static permittivity with the cell held is 4.4, and the stiffness against stretching is 96 GPa. A shear thickness vibration's k² is up to 3.5%, with the normal along (x, y, z) = (0.03, 0.00, 1.00). Its motion is along (x, y, z) = (0.97, 0.00, −0.23), with an e of 0.14 C/m² in size and a stiffness at zero field of 14.8 GPa. The static permittivity along that normal is 4.0.", "In a film that its substrate holds in the plane, the transverse coefficient e₃₁,f, which is the charge on its faces for a stretch in the plane, is up to 0.30 C/m² in size, with the film's normal along (x, y, z) = (0.43, 0.00, 0.90). With that normal, e₃₁,f is +0.30 C/m² for a stretch along (x, y, z) = (0.90, 0.00, −0.43), against +0.14 for one across that. Of the +0.30, −0.07 comes from the electrons with the atoms held, and +0.37 from the atoms' shifts. The harvesting figure e₃₁,f²/ε is up to 2.4 GPa, with the normal along (x, y, z) = (0.43, 0.00, 0.90), where the film's relative permittivity is 4.1.", "In size, the largest longitudinal d is 4.7 pC/N, along (x, y, z) = (−1.00, 0.00, 0.06). The largest voltage coefficient g of a plate with electrodes on its faces, which is d over the free crystal's permittivity, both along its normal, is 126 mV m/N, along (x, y, z) = (−0.39, 0.00, 0.92). The largest shear coefficient of any cut is 9.7 pC/N in size, with the field along (x, y, z) = (0.08, 0.00, 1.00), and the shear in a plane that contains the field. The hydrostatic coefficient, which is the polarisation that an equal pressure on all sides gives, is 4.4 pC/N in size."]}, "run_times": {"this_property": ["r²SCAN+rVV10 finite-difference Γ-point phonons with their ground state (32 atoms, 30 k-points): 4.4 min on 16 vCPUs (AMD EPYC).", "r²SCAN DFPT permittivity and Born charges with their ground state (32 atoms, 30 k-points, further k-points of its own for the field's response): 12 s on 16 vCPUs (AMD EPYC).", "r²SCAN+rVV10 single point with Berry-phase polarisation, 9 runs (32 atoms, 75 k-points): 6 to 12 s each on 16 vCPUs (AMD EPYC), summing to 82 s.", "Together these used 95 vCPU-minutes."]}}